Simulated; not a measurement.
{"formula": "WRh5Pt6", "space_group": "Immm", "property": "orbital make-up of the electronic states", "method": {"name": "r²SCAN, with Löwdin's projections of the states", "program": "our DFT code", "known_error": "In our tests on 61 crystals, our DFT code and VASP agreed within 0.05 eV on a centre and 1 point on a share nine times in ten, but another choice of orbitals often changes a share by 10 to 60% of itself, and typically moves a centre by 0.1 eV, or by 0.3 for an early metal's d and 0.7 for a metal's p."}, "notes": ["Our DFT code projects the states on free atoms' orbitals, made orthogonal by Löwdin's method, and our own script averages over energy, so counts and shares are approximate.", "A shell's centre is the mean energy of the middle 80% of its filled states, over all its element's atoms, and its marks are the means around their 10% and 90% points. Its count includes its share of the bonds, so a formally empty shell has one too.", "Energies are from the Fermi level, and states are counted down to −12 eV, or −17 for W 5d. A shell may have gaps between its marks, so its centre is a mean and needn't be a level. Weight in a distant band can pull a mark far out, and the centre too.", "Densities of states are of both spins, and are converged to about 5%, except beside narrow peaks and in dips. Those at the Fermi level are averaged over about 0.1 eV, so beside a steep edge they take in its tail.", "The rest of the states lies in shells that aren't named, such as most elements' outer s, or in no orbital, as between the atoms. Most metals' empty p shells aren't projected on, so their neighbours' counts and shares take in part of that weight.", "These states are calculated without spin–orbit coupling, which would split Pt 5d and W 5d."], "structure": {"cell": {"a": 3.866, "b": 7.812, "c": 11.622}, "sites": [["W", "2a", 0, 0, 0], ["Rh", "2d", 0.5, 0, 0.5], ["Rh", "4i", 0, 0, 0.3393], ["Rh", "4j", 0.5, 0, 0.1607], ["Pt", "4h", 0, 0.255, 0.5], ["Pt", "8l", 0, 0.2473, 0.167]], "relaxed_in": "r²SCAN", "starting_structure": "a calculated one from the Alexandria database"}, "values": {"filled_shells": {"W 5d": {"electrons_per_atom": 4.7, "centre_eV": -3.89, "lower_mark_eV": -6.6, "upper_mark_eV": -0.9}, "Rh 4d": {"electrons_per_atom": 8.2, "centre_eV": -2.73, "lower_mark_eV": -5.8, "upper_mark_eV": -0.5}, "Pt 5d": {"electrons_per_atom": 8.8, "centre_eV": -4.02, "lower_mark_eV": -6.3, "upper_mark_eV": -1.2}}, "states_at_the_fermi_level_per_eV_per_atom": 1.18, "mean_states_per_eV_per_atom_in_ranges_from_the_fermi_level": {"−1.5 to 0 eV": 1.15, "−0.3 to 0 eV": 1.21, "0 to 0.3 eV": 1.19, "0 to 1.5 eV": 0.8}, "shares_at_the_fermi_level_percent": {"Rh 4d": 52, "Pt 5d": 40, "W 5d": 3, "the rest": 5}, "states_at_the_fermi_level_per_eV_per_atom_of_its_element": {"W 5d": 0.47, "Rh 4d": 1.46, "Pt 5d": 0.94}}, "ground_state": {"method": "r²SCAN", "program": "our DFT code", "energy_above_hull_meV_per_atom": 41, "magnetic_order": "none"}, "notes_on_the_results": {"notes": ["Within 1.5 eV of the Fermi level the density of states, per eV and atom and averaged over about 0.1 eV, is highest (1.25) at −0.45 eV. Within 1.5 eV of the Fermi level it is lowest (0.49) at +1.10 eV."]}, "run_times": {"this_property": ["Our DFT code, r²SCAN single point with density of states (12 atoms, 10×10×10 k-mesh, 19×19×19 k-mesh for the density of states): 3.3 min on 16 vCPUs (Intel Xeon)."]}}